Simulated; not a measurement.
{"formula": "LiSm2OsO6", "space_group": "P2_1/c", "property": "electric field gradients and quadrupole couplings", "method": {"name": "r²SCAN", "program": "our DFT code", "known_error": "These runs use our DFT code's usual PAW data, as the ground state did."}, "notes": ["The gradients are for atoms at rest. Vzz is the tensor's principal value of largest size. A coupling is the size of eQVzz/h, for the isotope's tabulated quadrupole moment Q (Stone, IAEA, INDC(NDS)-0833, 2021). A site's number counts its element's sites in the structure's order.", "Spin–orbit coupling is left out, which can move the gradients at and beside Os. In our tests it moved some heavy elements' by next to nothing, and Bi's in Bi₂Se₃ by over half.", "We haven't compared a gradient at Os with measurement, so the known error doesn't cover it.", "The gradients are those of the magnetic state, whose order, uneven filling of the orbitals or slight distortion can give a site a gradient or an asymmetry that the structure's symmetry forbids. Where it makes a site's atoms differ, the largest is given. An NQR line leaves out the hyperfine field of that order, which would split it.", "The gradient at Os depends on how its open d shell is filled, which spin–orbit coupling, left out here, can change. In our tests on four salts of Fe with nearly degenerate d orbitals, the splittings were mostly 1.6 to 3 times too large.", "Any hyperfine field from the 4f moments of Sm is left out.", "The remaining notes are on the crystal's structure and ground state.", "Sm is calculated as trivalent, with its 4f electrons held in the core, so their moment and levels are left out. Its PAW file is pslibrary's, regenerated with an added f projector that was set by agreement with VASP.", "Sm's empty 4f level may really lie below the conduction band, and narrow the gap.", "A non-collinear magnetic order, of which none was calculated, may be lower.", "With spin–orbit coupling a gap in r²SCAN is usually too narrow, so it needn't be nearer the real one than the gap without.", "The ground state's values with spin–orbit coupling are our DFT code's without it, plus the changes that VASP finds in r²SCAN, since our DFT code can't add it with our PAW files that hold 4f electrons in the core.", "The magnetic orders were compared without spin–orbit coupling, which is strong on Os, and can change which is lowest.", "r²SCAN can choose the wrong magnetic order, or give one to a crystal that really has none."], "caution": "The crystal's structure or ground state is in some doubt; see the notes after the results.", "values": {"sites": {"Li": {"Vzz_1e21_V_per_m2": -0.078, "asymmetry": 0.61, "isotope": "7Li", "quadrupole_coupling_size_MHz": 0.076, "highest_NQR_line_MHz": 0.04}, "Sm": {"Vzz_1e21_V_per_m2": null}, "Os": {"Vzz_1e21_V_per_m2": 3.68, "asymmetry": 0.71, "Vzz_axis": "at 89° to its shortest bond (to O)", "isotope": "189Os", "quadrupole_coupling_size_MHz": 76.6, "highest_NQR_line_MHz": 41.4}, "O1": {"Vzz_1e21_V_per_m2": 4.98, "asymmetry": 0.57, "isotope": "17O", "quadrupole_coupling_size_MHz": 3.08, "highest_NQR_line_MHz": 0.876}, "O2": {"Vzz_1e21_V_per_m2": 5.73, "asymmetry": 0.64, "isotope": "17O", "quadrupole_coupling_size_MHz": 3.55, "highest_NQR_line_MHz": 0.997}, "O3": {"Vzz_1e21_V_per_m2": 5.25, "asymmetry": 0.23, "isotope": "17O", "quadrupole_coupling_size_MHz": 3.25, "highest_NQR_line_MHz": 0.965}}}, "structure": {"cell": {"a": 5.367, "b": 5.762, "c": 9.295, "beta": 124.53}, "sites": [["Li", "2a", 0, 0, 0], ["Sm", "4e", 0.2301, 0.0739, 0.7487], ["Os", "2d", 0.5, 0, 0.5], ["O", "4e", 0.1505, 0.1835, 0.4499], ["O", "4e", 0.2669, 0.7097, 0.4442], ["O", "4e", 0.3598, 0.0347, 0.2552]], "relaxed_in": "r²SCAN", "starting_structure": "a calculated one from the Materials Project"}, "ground_state": {"method": "r²SCAN", "program": "our DFT code", "energy_above_hull_meV_per_atom": 0, "magnetic_order_without_4f_moments": "antiferromagnetic"}, "notes_on_the_results": {"notes": ["In 10²¹ V/m², Vzz comes out as −12.8 (asymmetry 0.32) at Sm. That isn't given as a value, since the 4f electrons are frozen as a round shell, which leaves out their own gradient.", "By Löwdin's projections in our DFT code, Os's d orbitals hold 5.75 electrons, and dxy + dx²−y² − (dxz + dyz)/2 − dz² is 0.00, with z along the axis of Vzz. These counts move charge from anions to cations, so they compare only between sites with like neighbours, and to about 0.03 electron. A positive imbalance makes Vzz more positive, but uneven p orbitals, which aren't counted, often outweigh it.", "The remaining notes are on the crystal's structure and ground state.", "The ground state's band edges weren't searched for again with spin–orbit coupling, so its gap with that may be too wide.", "Without a U, the gap in r²SCAN of a compound with moments on an open d shell can be several times too narrow."]}, "run_times": {"this_property": ["Our DFT code, r²SCAN single point with electric field gradients (40 atoms, 96 k-points, spin-polarised): 3.8 min on 16 vCPUs (Intel Xeon).", "Our DFT code, r²SCAN single point (40 atoms, 96 k-points, spin-polarised): 1.8 min on 16 vCPUs (AMD EPYC).", "Together these used 89 vCPU-minutes."]}}